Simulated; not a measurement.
{"formula": "La2RuIrB2N2", "space_group": "P-4m2", "property": "Mössbauer parameters", "of": {"nucleus": "193Ir"}, "method": {"name": "r²SCAN", "program": "dft", "known_error": "These runs use's own PAW data, which differ from the ground state's."}, "notes": ["Spin–orbit coupling is left out, which can move the gradients at and beside Ir. In our tests it moved some heavy elements' by next to nothing, and Bi's in Bi₂Se₃ by over half."], "structure": {"cell": {"a": 3.833, "c": 7.688}, "sites": [["La", "2g", 0, 0.5, 0.3288], ["Ru", "1a", 0, 0, 0], ["Ir", "1b", 0.5, 0.5, 0], ["B", "2g", 0, 0.5, 0.8493], ["N", "2g", 0, 0.5, 0.6564]], "relaxed_in": "r²SCAN", "starting_structure": "a calculated one from the Open Quantum Materials Database"}, "values": {"sites": {"Ir": {"isomer_shift_mm_per_s": 0.96, "quadrupole_splitting_mm_per_s": 6.22, "Vzz_1e21_V_per_m2": 40.3, "asymmetry": 0, "Vzz_axis": "along c"}}}, "ground_state": {"method": "r²SCAN", "program": "dft", "energy_above_hull_meV_per_atom": 8, "magnetic_order": "none"}, "notes_on_the_results": {"notes": ["The parameters are for atoms at rest. Velocities are for the γ ray of 73 keV. The splitting has the sign of eQVzz, for the ground level's tabulated quadrupole moment Q of +751 mb (Stone, IAEA, INDC(NDS)-0833, 2021).", "By Löwdin's projections in the DFT code, Ir's d orbitals hold 7.88 electrons, and dxy + dx²−y² − (dxz + dyz)/2 − dz² is −0.20, with z along the axis of Vzz. These counts move charge from anions to cations, so they compare only between sites with like neighbours, and to about 0.03 electron. A positive imbalance makes Vzz more positive, but uneven p orbitals, which aren't counted, often outweigh it.", "The isomer shift is against Ir metal, from the density at the nucleus by a straight line that is fitted to the measured shifts of 7 sites. So few sites make the known error itself unsure, and five of them are complex ions, which we calculated in salts of our own choice."]}, "run_times": {"this_property": ["r²SCAN single point with electric field gradients (8 atoms, 3,388 k-points): 95 s on 4 vCPUs (Intel Xeon).", "r²SCAN single point with electric field gradients on a coarser k-mesh as a check (8 atoms, 1,620 k-points): 34 s on 4 vCPUs (Intel Xeon).", "r²SCAN single point (8 atoms, 810 k-points): 25 s on 4 vCPUs (AMD EPYC).", "Together these used 10 vCPU-minutes."]}}